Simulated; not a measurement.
{"formula": "RbSiSe3", "space_group": "P-1", "property": "Bader charges", "method": {"name": "r²SCAN+rVV10, with Bader's analysis of the density", "program": "our DFT code", "known_error": "In our tests on over 100 crystals, our DFT code's and VASP's mean charges of an element differed by 0.01 e in the median, and by about 0.3 e at most, in perchlorates, where our DFT code's match a calculation with all the electrons."}, "notes": ["Sites are numbered by element in the order of the structure's list, and are given only where an element's atoms differ by 0.05 e or more.", "A Bader charge is not an oxidation state: in a salt it's usually smaller, and in an alloy it also counts how the atoms share the space.", "Our own script averages the atoms' charges, and gives any maximum of the density on a bond between two like atoms of a non-metal or metalloid to those atoms.", "The remaining notes are on the crystal's structure and ground state.", "The gap in r²SCAN+rVV10 is typically 20 to 30% too narrow, by our tests."], "structure": {"cell": {"a": 6.773, "b": 7.249, "c": 7.265, "alpha": 103.9, "beta": 100.78, "gamma": 114.94}, "sites": [["Rb", "2i", 0.2241, 0.3391, 0.1812], ["Si", "2i", 0.1468, 0.8871, 0.4395], ["Se", "2i", 0.1928, 0.6613, 0.6013], ["Se", "2i", 0.2427, 0.2155, 0.678], ["Se", "2i", 0.3013, 0.8962, 0.1989]], "relaxed_in": "r²SCAN+rVV10", "starting_structure": "a calculated one from the Alexandria database"}, "values": {"mean_charges_e": {"Rb": 0.82, "Si": 2.19, "Se": -1.0}, "charges_of_unlike_sites_e": {"Se1": -0.66, "Se2": -1.19, "Se3": -1.15}, "mean_basin_volumes_Å3": {"Rb": 28.7, "Si": 8.5, "Se": 36.9}}, "ground_state": {"method": "r²SCAN+rVV10", "program": "our DFT code", "energy_above_hull_meV_per_atom": 35, "magnetic_order": "none"}, "run_times": {"this_property": ["Our DFT code, r²SCAN+rVV10 single point with Bader charges (10 atoms, 150 k-points): 23 s on 16 vCPUs (Intel Xeon)."]}}